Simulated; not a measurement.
{"formula": "Zr4AuZn3", "space_group": "Pmm2", "property": "magnetic ground state among collinear orders", "method": {"name": "r²SCAN", "program": "dft", "known_error": "On metals with no moment on V to Ni or in an f shell in our tests, it told rightly whether a magnet has a net moment or is an antiferromagnet in 4 of 7, gave moments to 7 of 18 that have no magnetic order, and made weak magnets' moments several times too large. Its competing phases and elements may have used any of our builds. Put on one zero, their energies agreed within 0.13 meV per atom in nine of ten, but about one magnetic run in fifty ended in another state."}, "notes": ["The moments are spins alone, and a site's is that within a sphere whose radius is about 0.4 of its atom's shortest bond.", "A label such as Zr1 counts that element's sites, in the structure's order.", "The values with spin–orbit coupling rest on a further run, with no atom moved and the spins started along c. All the others leave it out."], "caution": "Some of these results are doubtful; see the notes after them.", "structure": {"cell": {"a": 3.369, "b": 4.204, "c": 10.838}, "sites": [["Zr", "1a", 0, 0, 0], ["Zr", "1b", 0, 0.5, 0.3138], ["Zr", "1c", 0.5, 0, 0.4912], ["Zr", "1d", 0.5, 0.5, 0.8186], ["Au", "1a", 0, 0, 0.7246], ["Zn", "1b", 0, 0.5, 0.5778], ["Zn", "1c", 0.5, 0, 0.2247], ["Zn", "1d", 0.5, 0.5, 0.0854]], "relaxed_in": "r²SCAN", "starting_structure": "a calculated one from the Alexandria database"}, "values": {"magnetic_order": "antiferromagnetic", "kind_of_order_is_decided_in_this_method": false, "net_moment_μB_per_formula_unit": 0.0, "site_moments_μB": {"Zr1": [0.16, -0.16], "Zr3": [0.03, -0.03], "Zr4": [0.23, -0.23], "Au": [0.03, -0.03]}, "with_spin_orbit": {"sizes_of_spin_moments_μB": {"Zr": {"from": 0.0, "to": 0.15}}}, "without_it_on_the_same_k_points": {"sizes_of_spin_moments_μB": {"Zr": {"from": 0.01, "to": 0.22}}}, "list_of_orders": [{"order": "the ground state's order (spins opposed in all of the Zr1–Zr4 pairs at 9.27 Å)", "energy_meV_per_magnetic_atom": -0.1}, {"order": "parallel spins", "energy_meV_per_magnetic_atom": 0}, {"order": "no moments", "energy_meV_per_magnetic_atom": 5.5}]}, "ground_state": {"method": "r²SCAN", "program": "dft", "energy_above_hull_meV_per_atom": 51}, "notes_on_the_results": {"notes": ["By their coarse meshes of k-points, the list's energies can be several meV off.", "The magnetic order is undecided, since the lowest states are too close to rank with confidence. One of them has a net moment of 0.7 μB per formula unit, and the values are for another. Spins are parallel out to 9.06 Å, and opposed in all of the Zr1–Zr4 pairs at 9.27 Å and in none of the Zr1–Zr1 pairs at 10.11 Å. The spins form (001) layers 2.0 to 8.9 Å apart, two up and two down. DFT often gives a metal weak moments that the real one lacks, so this one's may not be real.", "This is the lowest state found from eight collinear starts. The list's distances and energies, per magnetic atom, are from rougher runs with fewer k-points, on the structure relaxed from parallel spins. With the full k-points, and relaxed only where that promised a gain, this state lies 0.5 meV per magnetic atom below parallel spins. Relaxing this order promised next to no gain, so its structure is the one to which the parallel start relaxed. The atoms that count as magnetic here are half of the Zr."]}}